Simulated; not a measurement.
{"formula": "KAg3HfS4", "space_group": "P-43m", "property": "spin–orbit splittings at the band edges", "method": {"name": "r²SCAN with spin–orbit coupling", "program": "dft", "known_error": "In our tests on 11 semiconductors with no atom heavier than tellurium, r²SCAN's split-off energies were typically 5% under the measured ones (in Carrier and Wei, arXiv:cond-mat/0403409), while its gaps are usually too narrow, and its spin splittings have had only one test against measurement (Sakano et al., arXiv:1205.3005)."}, "notes": ["The bands, and so the gap, were made self-consistent with spin–orbit coupling, with no atom moved.", "The remaining notes are on the crystal's structure and ground state.", "r²SCAN+rVV10 puts Cu's and Ag's filled d levels too high, so such a compound's gap is typically 0.6 to 1.1 eV too narrow, and can close."], "structure": {"cell": {"a": 6.214}, "sites": [["K", "1a", 0, 0, 0], ["Ag", "3c", 0, 0.5, 0.5], ["Hf", "1b", 0.5, 0.5, 0.5], ["S", "4e", 0.278, 0.278, 0.278]], "relaxed_in": "r²SCAN+rVV10", "starting_structure": "a calculated one, made by putting other elements into a structure from the Materials Project or the Crystallography Open Database and relaxing it with the learned potential PET-OMat"}, "values": {"r²SCAN_gap_without_the_coupling_eV": 1.73, "r²SCAN_gap_with_the_coupling_eV": 1.68, "valence_top_at": "R", "conduction_bottom_at": "Γ", "valence_split_off_energy_eV": 0.072, "valence_spin_splitting_meV": 0, "valence_spin_splitting_coefficient_α_eV_Å": "under 0.05", "conduction_spin_splitting_meV": 0, "conduction_spin_splitting_coefficient_α_eV_Å": "under 0.05"}, "ground_state": {"method": "r²SCAN+rVV10", "program": "dft", "energy_above_hull_meV_per_atom": 70, "magnetic_order": "none"}, "notes_on_the_results": {"notes": ["Without the coupling, the valence edge at R is a threefold level. With it, the edge there is twofold, counting spins, and a fourfold level lies 72 meV lower, which is the split-off energy. The coupling has the reverse of its sign in p orbitals, so papers often give this energy a minus sign.", "Without the coupling, the conduction edge isn't a threefold level that lies clear of the other bands, so it gets no split-off energy.", "Spins at the valence edge: the band's two branches lie within 1 meV of each other. Near R they have no splitting that is linear in k, or one with a coefficient under 0.05 eV Å.", "Spins at the conduction edge: the band's two branches lie within 1 meV of each other. Near Γ they have no splitting that is linear in k, or one with a coefficient under 0.05 eV Å."]}, "run_times": {"this_property": ["r²SCAN single point, 2 runs (9 atoms): 13 s (54 k-points) and 21 s (256 k-points) on 4 vCPUs (Intel Xeon).", "r²SCAN single point with band energies, 2 runs (9 atoms, 54 k-points): 14 s (bands at 19 k-points) and 15 s (bands at 4 k-points) on 4 vCPUs (Intel Xeon).", "r²SCAN+SOC single point with band energies (9 atoms, 54 k-points, with a search for the band edges over many further k-points): 24 s on 16 vCPUs (Intel Xeon).", "Together these used 11 vCPU-minutes."]}}